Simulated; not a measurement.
{"formula": "Ge7Si25", "space_group": "P1", "property": "point defect", "of": {"defect": "Al on Ge's site", "site": ["Ge", "1a", 0.9951, 0.9949, 0.2534]}, "method": {"name": "DD-RSH-CAM supercell at one k-point, with the atoms held where r²SCAN left them after a search in PBEsol, and corrected for its size", "program": "VASP 6.6.1, with our DFT code for the band gap and the permittivities, and pydefect 0.10.1 for the correction", "known_error": "Four deep acceptors' levels were 0.4 to 1.2 eV deeper than measured."}, "notes": ["Only the nearest neighbours are listed, so longer bonds may be left out.", "A shallow level's depth isn't the hybrid's own, since the model takes its mass and permittivity from the study in r²SCAN."], "caution": "Some of these results are doubtful; see the notes after them.", "structure": {"cell": {"a": 6.721, "b": 6.722, "c": 15.523, "alpha": 90, "beta": 90, "gamma": 70.53}, "sites": [["Ge", "1a", 0, 0, 0], ["Ge", "1a", 0.0003, 0.5004, 0.1248], ["Ge", "1a", 0.3725, 0.873, 0.7513], ["Ge", "1a", 0.3789, 0.8723, 0.2521], ["Ge", "1a", 0.8712, 0.3775, 0.2544], ["Ge", "1a", 0.8729, 0.3722, 0.751], ["Ge", "1a", 0.9951, 0.9949, 0.2534], ["Si", "1a", -0.0001, 0.4999, 0.3804], ["Si", "1a", -0.0005, 0.4994, 0.625], ["Si", "1a", -0.0003, 0.4998, 0.8767], ["Si", "1a", 0.3733, 0.3736, 0.3782], ["Si", "1a", 0.373, 0.3732, 0.6259], ["Si", "1a", 0.3732, 0.3735, 0.8771], ["Si", "1a", 0.3729, 0.8734, 0.5022], ["Si", "1a", 0.3786, 0.8727, 0.0012], ["Si", "1a", 0.3792, 0.3729, 0.1258], ["Si", "1a", 0.4953, 0.4953, 0.2525], ["Si", "1a", 0.4949, 0.4948, 0.7514], ["Si", "1a", 0.5003, 0.0002, 0.1249], ["Si", "1a", 0.4998, -0.0002, 0.3795], ["Si", "1a", 0.4995, -0.0004, 0.625], ["Si", "1a", 0.4999, -0.0003, 0.8775], ["Si", "1a", 0.5, 0.4998, 0.0009], ["Si", "1a", 0.4995, 0.4995, 0.5021], ["Si", "1a", 0.8705, 0.8768, 0.1257], ["Si", "1a", 0.8716, 0.3773, 0.9991], ["Si", "1a", 0.8722, 0.8719, 0.3808], ["Si", "1a", 0.8722, 0.8718, 0.8747], ["Si", "1a", 0.8733, 0.3726, 0.5026], ["Si", "1a", 0.8728, 0.8726, 0.6259], ["Si", "1a", 0.9948, 0.9947, 0.7506], ["Si", "1a", 0.9995, 0.9994, 0.503]], "relaxed_in": "r²SCAN", "starting_structure": "a calculated one from the Open Quantum Materials Database"}, "values": {"host_band_gap_eV": 1.0, "stable_charges": [0, -1], "transition_levels": [{"charges": "0/-1", "above_valence_band_eV": 0.03, "below_conduction_band_eV": 0.97, "kind": "shallow acceptor"}]}, "ground_state": {"method": "r²SCAN", "program": "our DFT code", "energy_above_hull_meV_per_atom": 6, "magnetic_order": "none"}, "notes_on_the_results": {"notes": ["Charges from +1 to −1 were calculated, in a supercell of 96 atoms whose images lie 11.0 Å apart. There, at one mean-value k-point, away from Γ, VASP relaxed eight defect structures with PBEsol, and then, with r²SCAN, the best at each charge that the defect held. A relaxation stops, often at its first step in the second functional, once it is predicted to gain under 4 meV more in the first or 8 meV in the second, and that gain is counted. One that runs out of steps may have up to 50 meV left. The size correction (after Kumagai and Oba) uses a static permittivity of 12.3. Of three sites it is on the one that is lowest at a charge of −1, by 0.03 and 0.08 eV in PBEsol. Its other charges were started only there, and on another site its levels may differ. Of the seven sites that Ge has, only three were calculated.", "VASP then ran DD-RSH-CAM on two of the defect's structures and on the perfect cell, with the atoms held. Those are the states that were stable in r²SCAN or might become so, and the hybrid hasn't tested any other charge. The valence-band top is the perfect cell's highest level, moved by r²SCAN's step from its k-point to the true top, and the gap of 1.0 eV is DD-RSH-CAM's by our DFT code. DD-RSH-CAM's share of exact exchange falls from 100% at short range to 8% at long range, which is the inverse of the crystal's electronic permittivity, and is half way between at 0.4 Å.", "As the Fermi level rises through the gap, the defect's charge goes from 0 to −1. (0/−1) is shallow: no deeper state of its hole was found, and a hydrogen-like model with a calculated band mass of 0.32 free-electron masses binds it by roughly 0.029 eV. No positive state was found to be stable in the gap.", "Counting from the valence-band top, the study from r²SCAN's energies, in HSE06's gap of 1.1 eV, has (0/−1) shallow, about 0.029 eV from the valence-band top by a hydrogen-like model.", "At a charge of −1, it has 2 Si at 2.41 Å and 2 Ge at 2.43 Å, where Ge had 2 Si at 2.39 Å and 2 Ge at 2.43 Å.", "In DD-RSH-CAM some of the charge is in a band at a charge of 0, so that state is left out.", "These further numbers aren't settled. A state at a charge of 0 isn't counted, since some of the charge is in a band. If it is counted, then by DD-RSH-CAM's own states, at 0 and −1, (0/−1) lies 0.19 eV above the valence-band top. The energy of so spread a hole depends on the cell. At its one k-point, the perfect crystal's highest filled level lies 0.14 eV below the valence-band top, and the hole gains up to 0.12 eV by exchange with itself.", "The remaining notes are on the crystal's structure and ground state.", "At its size, the gap in r²SCAN is typically 20 to 40% too narrow, by our tests, and can be under half the real one."]}, "run_times": {"this_property": ["Our DFT code, r²SCAN DFPT permittivity and Born charges with their ground state (32 atoms, 32 k-points, 147-point k-mesh for the density and further k-points of its own for the field's response): 19 min on 16 vCPUs (AMD EPYC).", "Our DFT code, RPA@r²SCAN dielectric matrix at one q-point with its ground state (32 atoms, 2 k-points, 2,758 empty bands, 100 eV screening cutoff): 4.1 min on 16 vCPUs (AMD EPYC).", "Our DFT code, DD-RSH-CAM single point (32 atoms, 18 k-points): 5.0 min on 32 vCPUs (AMD EPYC).", "Our DFT code, DD-RSH-CAM's screened stand-in single point with band energies (32 atoms, 18 k-points, bands at 4 k-points): 7.7 min on 32 vCPUs (AMD EPYC).", "Our DFT code, r²SCAN single point (32 atoms, 18 k-points): 12 s on 16 vCPUs (AMD EPYC).", "Our DFT code, HSE06 single point with band energies (32 atoms, 18 k-points, bands at 4 k-points): 5.1 min on 32 vCPUs (AMD EPYC).", "Our DFT code, r²SCAN single point with band energies (32 atoms, 40 k-points, bands at 4 k-points): 24 s on 16 vCPUs (AMD EPYC).", "Our DFT code, r²SCAN DFPT Γ-point phonons, permittivity and Born charges with their ground state (32 atoms, 32 k-points, 147-point k-mesh for the density and further k-points of its own for the field's response): 22 min on 16 vCPUs (AMD EPYC).", "pydefect, finite-size charge corrections, 8 runs: 1 to 4 s each on 4 vCPUs (AMD EPYC), summing to 19 s.", "Its runs, timed or not, include those on the perfect crystal, and the semilocal search for the defect's structures."]}}